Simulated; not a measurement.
{"formula": "Ca2GaAlO5", "space_group": "Ima2", "property": "random alloy", "of": {"alloy": "Ca2(Ga1-xAlx)2O5", "x": 0.5}, "method": {"name": "r²SCAN on a special quasirandom cell of 126 atoms, at 0 K and without the entropy of mixing; the gap is HSE06's without spin–orbit coupling, self-consistent on one k-point, plus what a dense mesh adds in the end members, and with degenerate band edges averaged", "program": "The DFT code, and icet 4.0 for the arrangement", "known_error": "In our tests on crystals other than halides to which it gave 4 to 6 eV, HSE06 missed 14 measured band gaps by 0.4 eV on average, nearly always too narrow, and 28 edges of absorption by as much, either way; in 15 alloys, mostly of tetrahedral semiconductors, its bowing was 0.2 eV off on average."}, "notes": ["The distances are means over each shared site's 4 or 6 nearest atoms.", "Ga is spread evenly over 2 kinds of site, though real atoms may prefer one.", "The formation energy is relative to fcc Ca, fcc Al, α-Ga and O₂ molecules."], "caution": "Some of these results are doubtful; see the notes after them.", "values": {"band_gap_eV": 4.66, "band_gap_with_spin_orbit_eV": 4.66, "gap_type": null, "valence_top_at": "Γ", "conduction_bottom_at": "Γ", "bowing_at_this_x_eV": 0.0, "end_members_gaps_in_this_structure_eV": {"Ca2Ga2O5": 4.02, "Ca2Al2O5": 5.3}, "mixing_energy_meV_per_atom": 2.0, "interaction_parameter_eV_per_shared_site": 0.037, "formation_energy_eV_per_atom": -2.968, "density_g_per_cm3": 4.06, "volume_Å3_per_atom": 11.67, "volume_above_vegards_law_percent": 0.0, "mean_nearest_neighbour_distances_Å": {"Ga–O": 1.94, "Al–O": 1.87}}, "structure": {"cell": {"a": 14.486, "b": 5.487, "c": 5.288}, "sites": [["Ca", "8c", 0.1072, 0.0263, 0], [{"Ga": 0.5, "Al": 0.5}, "4a", 0, 0, 0.4913], [{"Ga": 0.5, "Al": 0.5}, "4b", 0.25, 0.5725, 0.0398], ["O", "4b", 0.25, 0.6299, 0.3832], ["O", "8c", 0.0121, 0.7468, 0.2427], ["O", "8c", 0.1412, 0.0629, 0.4697]], "relaxed_in": "r²SCAN", "starting_structure": "one between the relaxed Ca2Ga2O5 and Ca2Al2O5, both begun in the structure of Ca2Ga2O5, which is a calculated one from the Materials Project"}, "ground_state": {"method": "r²SCAN", "program": "dft", "energy_above_hull_meV_per_atom": 9}, "notes_on_the_results": {"notes": ["The direct and indirect gaps are too close to tell which is the smaller.", "Among measured and predicted phases the hull is of Ca2GaAlO5 (Ima2), and lies 7 meV per atom below the end members in this structure, from which the mixing energy is taken.", "The structure is the supercell's average, in Ca2Ga2O5's symmetry, and the atoms lie up to 0.10 Å from its sites. A learned potential took the relaxation's first steps, and DFT finished it.", "The crystal lies 9 meV per atom above another structure of this formula, one from OQMD in space group Ima2. That structure has a formation energy of −2.977 eV per atom and 11.5 Å³ per atom, and is listed with 18 atoms in its primitive cell. On its own mesh of k-points, that structure's gap is 3.5 eV in r²SCAN."]}, "run_times": {"this_property": ["r²SCAN single point, 2 runs (18 atoms): 25 s (48 k-points, spin-polarised) and 25 s (200 k-points) on 4 vCPUs (AMD EPYC).", "r²SCAN relaxation (18 atoms, 48 k-points, 5 steps): 21 s on 4 vCPUs (AMD EPYC).", "r²SCAN single point with band energies (18 atoms, 48 k-points, bands at 62 k-points): 15 s on 16 vCPUs (AMD EPYC).", "r²SCAN single point with band energies (18 atoms, 48 k-points, bands at 4 k-points): 12 s on 4 vCPUs (AMD EPYC).", "The learned potential PET-MAD, first guess at the structure, which DFT may not use (18 atoms): 16 s on 4 vCPUs (Intel Xeon).", "r²SCAN single point, 4 runs (18 atoms): from 23 s (56 k-points) to 28 s (72 k-points, spin-polarised) on 4 vCPUs (Intel Xeon), summing to 1.8 min.", "r²SCAN relaxation, 2 runs (4 steps): 10 s (18 atoms, 72 k-points) and 2.4 min (126 atoms, 2×2×2 k-mesh) on 16 vCPUs (Intel Xeon).", "r²SCAN single point with band energies, 2 runs: 16 s (18 atoms, 72 k-points, bands at 78 k-points) and 32 s (126 atoms, 1 k-point, bands at 2 k-points) on 16 vCPUs (Intel Xeon).", "r²SCAN single point with band energies, 3 runs (18 atoms): from 10 s (7 k-points, bands at 2 k-points) to 21 s (72 k-points, bands at 15 k-points) on 4 vCPUs (Intel Xeon), summing to 41 s.", "The learned potential PET-MAD, relaxations of the shaken end members, with the choice of their supercell (126 atoms): 68 s on 4 vCPUs (AMD EPYC).", "HSE06 single point with band energies, 4 runs (18 atoms, bands at 2 k-points): from 17 s (32 k-points) to 32 s (7 k-points) on 16 vCPUs (Intel Xeon), summing to 1.8 min.", "icet and the learned potential PET-MAD, search for a special quasirandom structure, and its relaxation to start DFT from (126 atoms): 53 s on 4 vCPUs (AMD EPYC).", "r²SCAN+SOC single point with band energies, 2 runs (18 atoms, 7 k-points, bands at 2 k-points): 25 to 30 s each on 4 vCPUs (Intel Xeon).", "HSE06 single point with unfolded bands (126 atoms, 1 k-point, bands at 2 k-points): 24 min on 16 vCPUs (Intel Xeon).", "Together these used 8.3 vCPU-hours.", "Its runs, timed or not, include those on its pure end members."]}}